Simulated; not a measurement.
{"formula": "AgZn6Al5", "space_group": "C2/m", "property": "optical response and colour of a metal", "method": {"name": "r²SCAN", "program": "dft", "known_error": "In our tests on 21 metals, its reflectance near 633 nm missed the measured one by 4 percentage points in the median, but by 19 to 28 in copper, TiN and AuAl₂, and in an earlier test by 38 in VN."}, "notes": ["The spectrum is that of independent particles, without local fields or spin–orbit coupling. The free electrons' damping isn't calculated, but taken as 0.1 eV. The transitions between bands are smeared by 0.1 eV, and their lifetimes, which would smooth peaks and dips, are left out.", "A reflectance is a flat surface's at normal incidence, and the colour is that of its mirror reflection in daylight. They and ε are means over polarisations. The film is free-standing and has that mean ε, and the sunlight is AM1.5G. The sphere is far smaller than the wavelength, and a value for a range is a mean over photon energy. The dip is the lowest clear local minimum from 390 to 750 nm, and its place is only rough.", "The lowest plasmon is taken as the first energy at which ε₁ rises through zero with an ε₂ under 2, or under 5 if that zero is sharp. The strongest peak of energy loss can lie far higher. Over 8 eV ε₁ often grazes zero, so the plasmon can be many eV wide, and another zero could have counted. Its energy hasn't been tested against measurement."], "structure": {"cell": {"a": 9.057, "b": 8.528, "c": 4.844, "beta": 99.46}, "sites": [["Ag", "2a", 0, 0, 0], ["Zn", "4i", 0.2549, 0, 0.759], ["Zn", "8j", 0.2475, 0.3319, 0.7425], ["Al", "2d", 0, 0.5, 0.5], ["Al", "4g", 0, 0.3319, 0], ["Al", "4h", 0, 0.1644, 0.5]], "relaxed_in": "r²SCAN", "starting_structure": "a calculated one from the Alexandria database"}, "values": {"unscreened_plasma_energy_of_free_electrons_eV": 8.46, "least_unscreened_plasma_energy_over_polarisations_eV": 8.16, "polarisation_of_plasmon_and_onset": "none, as they are those of the mean ε", "lowest_plasmon_eV": 14.31, "interband_onset_eV": null, "reflectance_percent": {"450 nm": 80, "550 nm": 78, "633 nm": 81, "650 nm": 83}, "permittivity_at_633_nm": {"ε1": -27, "ε2": 20}, "dip_in_reflectance": {"wavelength_nm": 550, "reflectance_percent": 78}, "interband_ε2": {"0.5 eV": 246, "0.75 eV": 129, "1 eV": 52, "1.25 eV": 29, "1.5 eV": 20, "2 eV": 19, "3 eV": 12, "5 eV": 1.9}, "plasmonic_quality_−ε1/ε2_at_633_nm": 1.4, "colour_CIELAB": {"L*": 91, "a*": 2, "b*": -1, "C*": 2}, "sunlight_absorbed_by_an_opaque_piece_percent": 14, "daylight_through_a_10_nm_film_percent": 13, "width_of_hyperbolic_range_eV": 0.0, "absorption_of_a_small_sphere_in_water_um2_per_um3": {"400 to 700 nm": 6.3, "700 to 1350 nm": 0.95}, "mean_interband_ε2_from_800_to_2500_nm": 83}, "ground_state": {"method": "r²SCAN", "program": "dft", "energy_above_hull_meV_per_atom": 47, "magnetic_order": "none"}, "notes_on_the_results": {"notes": ["The free electrons' plasma energy is 8.46 eV (9.0 at 33° from a, 8.2 at 24° from c and 8.2 along b). With the transitions between bands, the lowest plasmon lies at 14.31 eV, where the mean ε₁ rises through zero and ε₂, with the free electrons' part, is 0.58.", "The mean ε₂ of the transitions between bands is already over 1 at 0.3 eV, the lowest energy that is looked at, so no onset is given. A clear window, in which it stays under 1 just above the plasmon, is looked for only where the plasmon lies under 5 eV.", "At 633 nm, depending on the polarisation, the reflectance runs from 80 to 83%, a contrast of 3 points.", "The absorption of a small sphere of it in water has no strong, clear peak between 0.5 and 5 eV, but rises to 57 μm² per μm³ by 5 eV. The sphere's plasmon needs ε₁ near −3.5 and a small ε₂."]}, "run_times": {"this_property": ["r²SCAN single point with independent-particle optics (12 atoms, 336 k-points, 168-point k-mesh for the optics, 112 bands, k·p interpolation between the k-points): 57 s on 16 vCPUs (AMD EPYC)."]}}